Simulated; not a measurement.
{"formula": "Rh", "space_group": "Fm-3m", "property": "barrier to an atom's migration", "of": {"atom": "Rh", "mechanism": "vacancy", "path": "the easiest"}, "method": {"name": "r²SCAN in a supercell, on paths from nudged elastic bands in the learned potential PET-MAD", "program": "The DFT code, with UPET 0.3.1 and ASE 3.30 for the paths"}, "notes": ["The barrier is the least energy, above the lowest form of one isolated vacancy, at which the hops that were found join into an endless path. The energy to make the vacancy, its binding to other defects, and zero-point motion are left out.", "The supercell has 64 atoms and repeats every 10.7 Å, with the crystal's lattice held. The vacancy is neutral, since the crystal is a metal.", "The potential's own values, the neighbours at the saddle and the size corrections come from structures that the learned potential PET-MAD relaxed and DFT didn't. The potential was trained on r²SCAN.", "Each energy has its own size correction, for the strain between the defect and its periodic copies, which the potential finds in a cell of 256 atoms.", "Fixed settings of the search for hops, unless a run says otherwise: BFGS relaxes the defect's forms to 0.015 eV/Å or for 150 steps, whichever comes first. A band starts with 5 to 9 images between its ends, and has springs of 1 eV/Å² and the improved tangent. FIRE moves it to 0.3 eV/Å or for 25 steps, and then, with its top image climbing and looser limits for the others, to 0.04 eV/Å or for 80 steps. A band that passes a resting place is split there. A top image that hasn't settled is then moved on its own, by BFGS. A hop is given up if its ends relax to other places, if over 0.12 eV/Å is left on its top image, or if an atom jumps over 2.2 Å between images. In a larger cell BFGS relaxes each form and saddle to 0.01 eV/Å or for 110 steps, with a saddle kept from moving along its band. Any band still running 120 minutes into the search is stopped, and so is any relaxation at 180 minutes.", "Fixed settings of DFT's correction of a hop: it takes up to 10 quasi-Newton steps, which start from the potential's force constants and move no atom over 0.2 Å. They end once the next is predicted to change the energy by under 0.02 eV, or 0.06 after the last that is allowed, and that change is added. A saddle whose first forces reach 0.15 eV/Å (rms) is also tested by a step off it."], "caution": "Some of these results are doubtful; see the notes after them.", "structure": {"cell": {"a": 3.8}, "sites": [["Rh", "4a", 0, 0, 0]], "relaxed_in": "r²SCAN", "starting_structure": "a measured one from the Crystallography Open Database"}, "values": {"barrier_eV": 1.92, "path_crosses_the_crystal": "in all three directions", "hops_calculated_in_DFT": [{"between": "two Rh sites", "length_Å": 2.69, "direction": "along ⟨110⟩", "saddle_above_the_lowest_form_eV": 1.92}], "neighbours_of_the_moving_atom": {"at_the_limiting_saddle": "8 Rh at 2.49 to 2.88 Å", "nearest_other_atom_there": "Rh at 3.52 Å", "nearest_Rh_there_had_they_not_moved": "2.33 to 3.00 Å", "nearest_Rh_when_it_is_on_its_lattice_site": "12 at 2.69 Å"}, "size_correction_in_the_barrier_eV": 0.07, "by_the_learned_potential_alone": {"barrier_eV": 1.57, "energies_along_the_limiting_hop_without_size_correction_eV": [0.0, 0.39, 1.12, 1.5, 1.16, 0.43, 0.0], "limiting_hop_bows_by_Å": 0.0}}, "ground_state": {"method": "r²SCAN", "program": "dft", "energy_above_hull_meV_per_atom": 0, "magnetic_order": "none"}, "notes_on_the_results": {"notes": ["For the vacancy and the saddle, DFT's energy is that of a structure which the potential relaxed and DFT didn't, since DFT's forces on it were already small.", "On the potential's vacancy and saddle, r²SCAN found forces of 0.05 eV/Å (rms), so small that the energy to be gained by relaxing was only estimated.", "In the supercell the potential has 1.50 eV for the saddle that limits its own easiest path, and on the same structures, with no atom moved, a second potential, PET-OMat, has 1.78 eV.", "The search follows a limited number of forms and hops, and can miss a lower path. Of 2 candidate hops, 1 was followed to a saddle.", "The remaining notes are on the crystal's structure and ground state.", "Learned potentials relaxed some other structures of this formula and put them higher, and DFT didn't calculate them, so one may still be lower."]}, "run_times": {"this_property": ["The learned potential PET-MAD, relaxations and nudged elastic bands for a vacancy's hops (63 atoms, at least 1 path, minima and saddles relaxed again with 255 atoms): 51 s on 16 vCPUs (AMD EPYC).", "The learned potential PET-MAD, finite-difference Hessian to precondition DFT's steps, 2 runs (63 atoms): 86 to 92 s each on 4 vCPUs (AMD EPYC).", "r²SCAN single point, 2 runs (63 atoms, 4×4×4 k-mesh): 36 s to 1.9 min each on 16 vCPUs (AMD EPYC).", "Together these used 66 vCPU-minutes."]}}